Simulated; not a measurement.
{"material": "PtSTe on ZrSeS", "family": "stacked monolayers of transition-metal dichalcogenides", "design": {"first": "ZrSeS", "second": "PtSTe"}, "what": "The band offsets of one monolayer on another. The barrier for an electron is the second sheet's conduction edge less the first's, and for a hole the first's valence edge less the second's. Where a sheet's two faces are of different elements, the one named last faces the other sheet. A polar sheet's free structure may be given either way up. No sheet's stability was tested. Structures are Cartesian, in Å.", "method": "Each free sheet is relaxed in r²SCAN+rVV10 within its structure type, after a rough relaxation in PBEsol. Its band edges against the vacuum are HSE06's, with r²SCAN's shift by spin–orbit coupling. A slightly strained common cell, relaxed in r²SCAN+rVV10, adds the dipole that joining makes. It stands for a twisted or incommensurate stack, on which the spacing and binding depend. The sheets' mixing of states and screening of each other are left out, as are excitons, and an alloy is one ordered cell. All is in VASP, without spin polarisation.", "check_against_measurements": {"summary": "Five measured barriers for electrons, all between dichalcogenides of Mo, W or Pt, were missed by 0.07 eV on average, and the difference between two that share a sheet by 0.13 eV, against 0.29 for predicting no change. Three are differences of excitons' energies that neglect their binding, so are probably too small (Baranowski 2017, Catanzaro 2023, Zhao 2024), one is converted from a valence offset (Li 2021, with Goryca 2019's gaps), and the only one from tunnelling spectra was missed by 0.26 eV (Zhang 2025). No polar sheet, no sheet of Zr, Hf or Pd, and no gap or binding energy was checked.", "properties": {"barrier for electrons": {"bar": "missed, with only five measured junctions and four independent changes, where it asks for six of each (their error in a change was 0.13 eV, against 0.29 for predicting none)", "least_change_taken_as_resolved": "0.3 eV"}}, "failed": {"barrier for holes": "an error in a change of 1.12 eV, against a bar of 0.35 and 1.07 for predicting no change, mostly through three doubtful measurements among nine"}}, "caution": "Some of these results are doubtful; see the notes after them.", "first": {"name": "ZrSeS", "formula": "ZrSeS", "structure_type": "octahedra, like CdI₂", "edges_against_the_facing_vacuum_eV": {"r2SCAN": {"valence": -6.17, "conduction": -5.092}, "HSE06": {"valence": -6.421, "conduction": -4.932}, "HSE06_with_spin_orbit_shift": {"valence": -6.305, "conduction": -4.929}}, "edges_in_this_cell's_zone": ["Γ", "M"], "gap_eV": 1.376, "least_direct_gap_eV": 1.981, "vacuum_rise_from_far_to_facing_side_eV": -0.084, "before_relaxing": {"symbols": ["S", "Zr", "Se"], "cell": [[3.6751, 0.0, 0.0], [-1.83755, 3.18273, 0.0], [0.0, 0.0, 17.151943]], "positions": [[-0.0, 2.12182, 7.0], [0.0, 0.0, 8.450097], [1.83755, 1.06091, 10.151943]]}, "relaxed": {"symbols": ["S", "Zr", "Se"], "cell": [[3.73564, 0.0, 0.0], [-1.86782, 3.235159, 0.0], [0.0, 0.0, 17.006284]], "positions": [[-0.0, 2.156773, 7.0], [-0.0, 0.0, 8.38677], [1.86782, 1.078386, 10.006284]]}}, "second": {"name": "PtSTe", "formula": "PtTeS", "structure_type": "octahedra, like CdI₂", "edges_against_the_facing_vacuum_eV": {"r2SCAN": {"valence": -4.989, "conduction": -3.911}, "HSE06": {"valence": -5.158, "conduction": -3.717}, "HSE06_with_spin_orbit_shift": {"valence": -4.976, "conduction": -3.746}}, "edges_in_this_cell's_zone": ["Γ", "K"], "gap_eV": 1.23, "least_direct_gap_eV": 1.786, "vacuum_rise_from_far_to_facing_side_eV": -1.621, "before_relaxing": {"symbols": ["S", "Pt", "Te"], "cell": [[3.4463, 0.0, 0.0], [-1.72315, 2.984583, 0.0], [0.0, 0.0, 17.243592]], "positions": [[-0.0, 1.989722, 7.0], [0.0, 0.0, 8.359818], [1.72315, 0.994861, 10.243592]]}, "relaxed": {"symbols": ["S", "Pt", "Te"], "cell": [[3.755893, 0.0, 0.0], [-1.877947, 3.252699, 0.0], [0.0, 0.0, 16.6527]], "positions": [[-0.0, 2.168466, 7.0], [-0.0, 0.0, 8.208981], [1.877947, 1.084233, 9.6527]]}}, "alignment": "type II, with electrons in ZrSeS and holes in PtSTe, 0.31 eV apart", "barriers_from_first_into_second_eV": {"electron": 0.92, "hole": -1.066}, "stack": {"principal_strains": [[0.0027, 0.0027], [-0.0027, -0.0027]], "spacing_A": 3.552, "rigid_binding_meV_per_A2": 14.67, "rise_of_second_sheet_by_the_dipole_eV": -0.263, "before_relaxing": {"symbols": ["S", "Zr", "Se", "S", "Zr", "Se", "S", "Zr", "Se", "S", "Zr", "Se", "S", "Zr", "Se", "S", "Zr", "Se", "S", "Zr", "Se", "S", "Pt", "Te", "S", "Pt", "Te", "S", "Pt", "Te", "S", "Pt", "Te", "S", "Pt", "Te", "S", "Pt", "Te", "S", "Pt", "Te"], "cell": [[9.910402, 0.0, 0.0], [-4.955201, 8.582661, 0.0], [0.0, 0.0, 23.150984]], "positions": [[4.247315, 0.817396, 10.006284], [6.370973, 1.226094, 8.619514], [4.955202, 2.860887, 7.0], [3.539429, 4.49568, 10.006284], [5.663087, 4.904378, 8.619514], [4.247316, 6.53917, 7.0], [0.707886, 2.043491, 10.006284], [2.831544, 2.452189, 8.619514], [1.415772, 4.086982, 7.0], [2.831543, 8.173963, 10.006284], [0.0, 0.0, 8.619514], [8.494631, 1.634793, 7.0], [-0.0, 5.721774, 10.006284], [2.123658, 6.130472, 8.619514], [0.707886, 7.765265, 7.0], [7.078859, 3.269585, 10.006284], [-0.707886, 3.678283, 8.619514], [-2.123657, 5.313076, 7.0], [-3.53943, 6.947868, 10.006284], [-1.415772, 7.356567, 8.619514], [2.123658, 0.408698, 7.0], [5.973087, 0.987397, 16.150984], [7.388859, 2.622189, 14.942003], [5.265201, 3.030887, 13.498284], [3.141543, 3.439585, 16.150984], [4.557315, 5.074378, 14.942003], [2.433657, 5.483076, 13.498284], [-2.521544, 8.343963, 16.150984], [3.849429, 1.396094, 14.942003], [1.725771, 1.804793, 13.498284], [0.31, 5.891774, 16.150984], [1.725772, 7.526567, 14.942003], [-0.397886, 7.935265, 13.498284], [-0.397886, 2.213491, 16.150984], [1.017886, 3.848283, 14.942003], [-1.105772, 4.256982, 13.498284], [3.849429, 7.117869, 16.150984], [0.31, 0.17, 14.942003], [8.096744, 0.578699, 13.498284], [6.680973, 4.66568, 16.150984], [-1.813658, 6.300472, 14.942003], [5.973087, 6.709171, 13.498284]]}, "relaxed": {"symbols": ["S", "Zr", "Se", "S", "Zr", "Se", "S", "Zr", "Se", "S", "Zr", "Se", "S", "Zr", "Se", "S", "Zr", "Se", "S", "Zr", "Se", "S", "Pt", "Te", "S", "Pt", "Te", "S", "Pt", "Te", "S", "Pt", "Te", "S", "Pt", "Te", "S", "Pt", "Te", "S", "Pt", "Te"], "cell": [[9.910402, 0.0, 0.0], [-4.955201, 8.582661, 0.0], [0.0, 0.0, 23.219145]], "positions": [[4.24674, 0.822089, 10.005134], [6.370782, 1.226068, 8.613101], [4.955879, 2.860793, 7.0], [3.54349, 4.492964, 10.003858], [5.663398, 4.90411, 8.612962], [4.246904, 6.539055, 7.001525], [0.703449, 2.04273, 9.999299], [2.832052, 2.452113, 8.6127], [1.415361, 4.088195, 7.001937], [2.830615, 8.170805, 9.999808], [-0.000187, 0.000191, 8.615716], [8.494002, 1.634326, 7.001158], [0.000832, 5.723523, 10.005853], [2.124648, 6.130482, 8.613019], [0.706643, 7.764597, 7.001233], [7.078514, 3.26779, 10.006853], [-0.709239, 3.677129, 8.613053], [-2.121657, 5.311691, 7.00153], [-3.53771, 6.949753, 9.992003], [-1.415802, 7.357964, 8.613165], [2.123823, 0.410097, 7.001372], [5.974249, 0.987137, 16.219145], [7.387357, 2.624505, 15.005898], [5.263406, 3.029382, 13.548775], [3.14033, 3.437834, 16.217926], [4.555963, 5.072321, 15.006197], [2.432348, 5.484655, 13.551836], [-2.521616, 8.343646, 16.216824], [3.851444, 1.395877, 15.005997], [1.731726, 1.802572, 13.555989], [0.310792, 5.891801, 16.216892], [1.726628, 7.526434, 15.004572], [-0.395784, 7.935252, 13.551339], [-0.398747, 2.214419, 16.217928], [1.017117, 3.847009, 15.003097], [-1.1074, 4.255285, 13.550269], [3.850216, 7.117602, 16.218195], [0.309212, 0.170929, 15.006516], [8.096644, 0.584988, 13.556147], [6.680381, 4.667295, 16.218194], [-1.812571, 6.301048, 15.004342], [5.969789, 6.706769, 13.563257]]}}, "notes_on_the_results": {"warnings": ["Whatever its alignment is said to be, the junction has next to no gap, by HSE06's or r²SCAN's edges or at the k-points of the strained stack. Electrons can then cross between the sheets, which the stack's coarse k-mesh counts badly, so the dipole, the barriers and the type of alignment are unreliable."]}, "run_times": ["r²SCAN+rVV10 relaxation of a free sheet in VASP, on 9×9 k-points (3 atoms): 398 s on 16 vCPUs (AMD EPYC).", "r²SCAN and HSE06 bands of a free sheet in VASP, on 12×12 k-points, 2 runs (3 atoms): 122 to 125 s each on 16 vCPUs (AMD EPYC, Intel Xeon).", "r²SCAN bands of a free sheet with spin–orbit coupling in VASP, on 24×24 k-points, 2 runs (3 atoms): 206 to 272 s each on 16 vCPUs (AMD EPYC, Intel Xeon).", "r²SCAN+rVV10 relaxation of a free sheet in VASP, on 8×8 k-points (3 atoms): 341 s on 16 vCPUs (Intel Xeon).", "r²SCAN+rVV10 search for the stack's spacing in VASP, on 3×3 k-points (42 atoms): 1,854 s on 16 vCPUs (AMD EPYC).", "r²SCAN+rVV10 relaxation of the stack in VASP, on 3×3 k-points (42 atoms): 1,830 s on 16 vCPUs (AMD EPYC).", "r²SCAN+rVV10 energy and dipole of the stack in VASP, on 3×3 k-points (42 atoms): 1,569 s on 16 vCPUs (AMD EPYC).", "r²SCAN+rVV10 energy and dipole of the stack's lower sheet in VASP, on 3×3 k-points (21 atoms): 578 s on 16 vCPUs (Intel Xeon).", "r²SCAN+rVV10 energy and dipole of the stack's upper sheet in VASP, on 3×3 k-points (21 atoms): 319 s on 16 vCPUs (AMD EPYC)."]}